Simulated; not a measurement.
{"series": "Pd on Cd's site in different crystals", "what_changes": "the host, in order of its band gap", "about": "These values are gathered from the members' own records, and the series may have further members that aren't given here. A pair of members is compared in the methods that have both. The methods disagree on it if two put it in opposite orders, each by more than any stated margin, and it's otherwise too close to tell if one is within that margin. Signs are counted likewise. A percentage is null where the mean size is within the margin. Agreement between methods doesn't show that they're right.", "quantities": [{"quantity": "the donor level, at which it stops being positive, in eV below the conduction-band bottom", "methods_and_checks": ["Each member is one guest atom in a supercell at one k-point, corrected for the cell's size, and usually by a larger cell in r²SCAN, which in narrow gaps has four. With VASP its structures were searched for in PBEsol and relaxed in r²SCAN, with rVV10 where that is named. The hybrids HSE06 and DD-RSH-CAM, in our DFT code, start mainly from those and from each other's, and r²SCAN's levels are set against HSE06's band edges, so the three aren't independent. Spin–orbit coupling is left out. Where an element has several sites, members may be on different ones. A value that isn't settled is left out, and the members' own records have further doubts. On 104 measured levels r²SCAN was 14% of the gap off on average, which passed our mark. It missed on 3d metals on a site and in Ge. On 105 measured levels HSE06 was 13% of the gap off on average, which passed our mark. It missed on 3d metals on a site, on interstitials and in Ge. On 98 measured levels DD-RSH-CAM was 16% of the gap off on average, which passed our mark. It missed on 3d metals on a site, on interstitials, in Ge, on single acceptors, on interstitial hydrogen and on 3d metals. The tests of the method as it's run here weren't blind: the calculation, and our rules for which values count, were refined after results on those cases had been seen, though nothing was fitted to them. In earlier blind tests against measurement, all three passed our mark on hydrogen and missed it on single donors, and r²SCAN passed it on 3d metals and missed it on single acceptors. A level in the gap is never negative, so the tally of signs says nothing here."], "members": [{"member": "CdSe (P6_3mc)", "r²SCAN+rVV10": 1.13, "HSE06": 1.3, "DD-RSH-CAM": 1.74}, {"member": "CdTe (F-43m)", "r²SCAN+rVV10": 1.27, "HSE06": 1.45, "DD-RSH-CAM": 1.76}, {"member": "CdS (F-43m)", "r²SCAN": 1.4, "HSE06": 1.61, "DD-RSH-CAM": 2.03}, {"member": "CdS (P6_3mc)", "r²SCAN+rVV10": 1.53, "HSE06": 1.73, "DD-RSH-CAM": 2.16}, {"member": "Mg3CdTe4 (P-43m)", "r²SCAN+rVV10": 2.2, "HSE06": 2.38, "DD-RSH-CAM": 2.87}], "agreement": {"margin": 0.05, "all methods": {"on_each_member's_sign": {"agree": 5, "disagree": 0}, "on_each_pair's_order": {"agree": 9, "disagree": 0, "too_close_to_tell": 1}}, "DD-RSH-CAM against HSE06": {"on_each_member's_sign": {"agree": 5, "disagree": 0}, "on_each_pair's_order": {"agree": 9, "disagree": 0, "too_close_to_tell": 1}, "mean_difference": 0.418, "mean_absolute_difference_as_percent_of_the_mean_size": 24.7, "mean_absolute_difference_in_changes_between_members_as_percent_of_their_mean_size": 15.6}, "r²SCAN+rVV10 against HSE06": {"on_each_member's_sign": {"agree": 4, "disagree": 0}, "on_each_pair's_order": {"agree": 6, "disagree": 0}, "mean_difference": -0.182, "mean_absolute_difference_as_percent_of_the_mean_size": 10.6, "mean_absolute_difference_in_changes_between_members_as_percent_of_their_mean_size": 2.6}}}, {"quantity": "the acceptor level, at which it turns negative, in eV above the valence-band top", "methods_and_checks": ["Each member is one guest atom in a supercell at one k-point, corrected for the cell's size, and usually by a larger cell in r²SCAN, which in narrow gaps has four. With VASP its structures were searched for in PBEsol and relaxed in r²SCAN, with rVV10 where that is named. The hybrids HSE06 and DD-RSH-CAM, in our DFT code, start mainly from those and from each other's, and r²SCAN's levels are set against HSE06's band edges, so the three aren't independent. Spin–orbit coupling is left out. Where an element has several sites, members may be on different ones. A value that isn't settled is left out, and the members' own records have further doubts. On 104 measured levels r²SCAN was 14% of the gap off on average, which passed our mark. It missed on 3d metals on a site and in Ge. On 105 measured levels HSE06 was 13% of the gap off on average, which passed our mark. It missed on 3d metals on a site, on interstitials and in Ge. On 98 measured levels DD-RSH-CAM was 16% of the gap off on average, which passed our mark. It missed on 3d metals on a site, on interstitials, in Ge, on single acceptors, on interstitial hydrogen and on 3d metals. The tests of the method as it's run here weren't blind: the calculation, and our rules for which values count, were refined after results on those cases had been seen, though nothing was fitted to them. In earlier blind tests against measurement, all three passed our mark on hydrogen and missed it on single donors, and r²SCAN passed it on 3d metals and missed it on single acceptors. A level in the gap is never negative, so the tally of signs says nothing here."], "members": [{"member": "CdSe (P6_3mc)", "r²SCAN+rVV10": 1.28, "HSE06": 1.18, "DD-RSH-CAM": 1.39}, {"member": "CdTe (F-43m)", "r²SCAN+rVV10": 0.88, "HSE06": 0.74, "DD-RSH-CAM": 0.84}, {"member": "CdS (F-43m)", "r²SCAN": 1.7, "HSE06": 1.53, "DD-RSH-CAM": 1.87}, {"member": "CdS (P6_3mc)", "r²SCAN+rVV10": 1.6, "HSE06": 1.51, "DD-RSH-CAM": 1.88}, {"member": "Mg3CdTe4 (P-43m)", "r²SCAN+rVV10": 1.43, "HSE06": 1.24, "DD-RSH-CAM": 1.39}], "agreement": {"margin": 0.05, "all methods": {"on_each_member's_sign": {"agree": 5, "disagree": 0}, "on_each_pair's_order": {"agree": 8, "disagree": 0, "too_close_to_tell": 2}}, "DD-RSH-CAM against HSE06": {"on_each_member's_sign": {"agree": 5, "disagree": 0}, "on_each_pair's_order": {"agree": 8, "disagree": 0, "too_close_to_tell": 2}, "mean_difference": 0.234, "mean_absolute_difference_as_percent_of_the_mean_size": 18.9, "mean_absolute_difference_in_changes_between_members_as_percent_of_their_mean_size": 38.2}, "r²SCAN+rVV10 against HSE06": {"on_each_member's_sign": {"agree": 4, "disagree": 0}, "on_each_pair's_order": {"agree": 6, "disagree": 0}, "mean_difference": 0.13, "mean_absolute_difference_as_percent_of_the_mean_size": 11.1, "mean_absolute_difference_in_changes_between_members_as_percent_of_their_mean_size": 14.3}}}, {"quantity": "formation energy from the elements at 0 K, with the Fermi level in mid-gap, in eV", "methods_and_checks": ["The guest comes from its element at 0 K, and any atom that it replaces returns to its own, so no compound limits their chemical potentials. The Fermi level is in the middle of HSE06's gap, and each method has its own lowest charge there. The elements have r²SCAN's structures and magnetic orders in each method, but for weak moments and moves worth under 0.05 eV, and any change that r²SCAN found in a larger supercell is added in each. Unless it's noted otherwise, the r²SCAN and rev-vdW-DF2 values are VASP's, shifted by our DFT code's difference from it on single points in r²SCAN. The HSE06 value comes from the same code and supercells as its levels, with no dispersion forces. The rev-vdW-DF2 value comes from single points in VASP on r²SCAN's structures and spins, at each charge within 0.5 eV of the lowest in r²SCAN. HSE06's and rev-vdW-DF2's formation energies haven't been checked against measurements."], "members": [{"member": "CdSe (P6_3mc)", "note": "HSE06's value rests on elemental Pd, and a hybrid is poorly suited to a metal with partly filled d bands.", "r²SCAN+rVV10": 2.43, "HSE06": 2.08, "rev-vdW-DF2": 2.19}, {"member": "CdTe (F-43m)", "note": "The charge in mid-gap is 0 in r²SCAN+rVV10, −1 in HSE06, 0 in rev-vdW-DF2. HSE06's value rests on elemental Pd, and a hybrid is poorly suited to a metal with partly filled d bands.", "r²SCAN+rVV10": 1.96, "HSE06": 1.63, "rev-vdW-DF2": 1.7}, {"member": "CdS (F-43m)", "note": "HSE06's value rests on elemental Pd, and a hybrid is poorly suited to a metal with partly filled d bands.", "r²SCAN": 2.5, "HSE06": 2.23, "rev-vdW-DF2": 2.4}, {"member": "CdS (P6_3mc)", "note": "HSE06's value rests on elemental Pd, and a hybrid is poorly suited to a metal with partly filled d bands.", "r²SCAN+rVV10": 2.58, "HSE06": 2.24, "rev-vdW-DF2": 2.43}, {"member": "Mg3CdTe4 (P-43m)", "note": "The charge in mid-gap is 0 in r²SCAN+rVV10, −1 in HSE06, −1 in rev-vdW-DF2. HSE06's value rests on elemental Pd, and a hybrid is poorly suited to a metal with partly filled d bands.", "r²SCAN+rVV10": 2.18, "HSE06": 1.69, "rev-vdW-DF2": 2.0}], "agreement": {"margin": 0.1, "all methods": {"on_each_member's_sign": {"agree": 5, "disagree": 0}, "on_each_pair's_order": {"agree": 8, "disagree": 0, "too_close_to_tell": 2}}, "rev-vdW-DF2 against HSE06": {"on_each_member's_sign": {"agree": 5, "disagree": 0}, "on_each_pair's_order": {"agree": 8, "disagree": 0, "too_close_to_tell": 2}, "mean_difference": 0.17, "mean_absolute_difference_as_percent_of_the_mean_size": 8.6, "mean_absolute_difference_in_changes_between_members_as_percent_of_their_mean_size": 31.8}, "r²SCAN+rVV10 against HSE06": {"on_each_member's_sign": {"agree": 4, "disagree": 0}, "on_each_pair's_order": {"agree": 5, "disagree": 0, "too_close_to_tell": 1}, "mean_difference": 0.378, "mean_absolute_difference_as_percent_of_the_mean_size": 19.8, "mean_absolute_difference_in_changes_between_members_as_percent_of_their_mean_size": 22.1}}}]}